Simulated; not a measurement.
{"formula": "SeS2", "space_group": "C2", "property": "refractive index and optical absorption", "method": {"name": "r²SCAN+rVV10 by independent particles, moved to HSE06's gap, without excitons, local fields, phonons or spin–orbit coupling", "program": "dft", "known_error": "In our tests on 54 crystals with direct gaps over 1.2 eV, it missed the refractive index measured below the gap by 3% on average, while Abbe numbers were about a quarter too high, and absorption near the edge was often only half the measured."}, "notes": ["Local fields would lower the index and the absorption most for light polarised perpendicular to its chains.", "The onsets share the error of HSE06's gap. In our tests on 150 semiconductors to which it gave 1 to 4 eV, HSE06 missed the measured gap by 0.3 eV on average, and was up to about 1 eV too narrow in ionic ones.", "Coordinates of k are in the reciprocal axes of the conventional cell.", "The remaining notes are on the crystal's structure and ground state.", "The gap in r²SCAN+rVV10 is typically 20 to 30% too narrow, by our tests."], "caution": "Some of these results are doubtful; see the notes after them.", "structure": {"cell": {"a": 7.698, "b": 4.287, "c": 4.612, "beta": 90.78}, "sites": [["Se", "2a", 0, 0, 0], ["S", "4c", 0.0955, 0.3271, 0.3458]], "relaxed_in": "r²SCAN+rVV10", "starting_structure": "a calculated one from the Alexandria database"}, "values": {"refractive_index_at_long_wavelengths": 2.56, "electronic_permittivity": 6.57, "refractive_index_at_589_nm": 2.8, "refractive_index_at_589_nm_by_polarisation": {"along a": 2.4, "along b": 2.66, "perpendicular to the ab plane": 3.27}, "birefringence_at_long_wavelengths": 0.708, "birefringence_at_589_nm": 0.866, "abbe_number": null, "onset_of_direct_absorption_at_1_per_μm_eV": 2.7, "onset_above_band_gap_eV": 0.37, "onset_of_direct_absorption_at_10_per_μm_eV": 2.91, "direct_absorption_at_589_nm_per_μm": 0, "efficiency_of_an_ideal_solar_cell_0.5_μm_thick_by_direct_absorption_percent": 7.3}, "ground_state": {"method": "r²SCAN+rVV10", "program": "dft", "energy_above_hull_meV_per_atom": 49, "magnetic_order": "none"}, "notes_on_the_results": {"notes": ["Every transition is moved up by 0.70 eV, which makes the least direct gap 2.70 eV, as in HSE06. The band gap in HSE06 is 2.33 eV, and without phonons nothing is absorbed between the two.", "The transition across r²SCAN+rVV10's least direct gap, at a point near k = (0.78, 0.41, −0.49), is allowed: its Kane energy 2|p|²/m is 1.07 eV, as a mean over polarisations.", "Some polarisation reaches 1 per μm at 2.70 eV, and at 2.85 eV all of them do, a spread of 0.14 eV. The first polarisation lies along b and the last at 34° from a, 90° apart.", "Up to 10 eV, the mean ε₂, smoothed, has peaks of 11 at 4.4 eV, 3.9 at 7.0 eV and 7.6 at 9.2 eV.", "The mean index rises by 0.2844 from 656 to 486 nm, for an Abbe number of 6.3, which doesn't count, since the crystal absorbs at or near those wavelengths.", "Sunlight (AM1.5G) offers 8.4 mA/cm² above the band gap of 2.33 eV, of which a film 500 nm thick on a mirror, with no reflection at its front, absorbs 3.9 by direct transitions. With only the radiative loss of a perfect absorber with that gap, a film's efficiency would be 7.3%. With so indirect a gap a real film also absorbs with a phonon's help, as silicon does, and could be far more efficient.", "Spin–orbit coupling, which is left out, narrows the band gap by 0.05 eV, and may move the onsets by as much."]}, "run_times": {"this_property": ["HSE06 single point with band energies (3 atoms, 135 k-points, bands at 6 k-points): 8 s on 16 vCPUs (AMD EPYC).", "r²SCAN+rVV10 single point with independent-particle optics, 2 runs (3 atoms, 240 k-points): 10 s (1 k-point for the optics, 7 empty bands) and 80 s (15 empty bands) on 4 vCPUs (Intel Xeon).", "Together these used 8.1 vCPU-minutes."]}}